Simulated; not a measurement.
{"formula": "MnScCl6", "space_group": "C2", "property": "magnetic ground state among collinear orders", "method": {"name": "r²SCAN+U+rVV10 (U = 1.7 eV on Mn)", "program": "dft", "known_error": "On oxides and halides with a U in our tests, it told rightly whether a magnet has a net moment or is an antiferromagnet in 158 of 184, missed measured ordered moments by 0.3 μB on average, and gave an order to 10 of 11 that really have none. Its competing phases and elements may have used any of our builds. Put on one zero, their energies agreed within 0.13 meV per atom in nine of ten, but about one magnetic run in fifty ended in another state."}, "notes": ["The moments are spins alone, and a site's is that within a sphere whose radius is about 0.4 of its atom's shortest bond.", "A label such as Cl2 counts that element's sites, in the structure's order.", "In our tests on five chlorides and bromides, the gap in r²SCAN with a U was up to 1.5 eV too narrow."], "caution": "Some of these results are doubtful; see the notes after them.", "values": {"magnetic_order": "ferromagnetic", "kind_of_order_is_decided_in_this_method": false, "net_moment_μB_per_formula_unit": 4.0, "magnetisation_T": 0.24, "site_moments_μB": {"Mn": 3.77, "Cl2": -0.06}, "list_of_orders": [{"order": "parallel spins", "energy_meV_per_magnetic_atom": 0}, {"order": "spins opposed in half of the Mn–Mn pairs at 6.10 Å and all at 6.27 Å", "energy_meV_per_magnetic_atom": 0.9}, {"order": "spins opposed in half of the Mn–Mn pairs at 6.10 Å and none at 6.27 Å", "energy_meV_per_magnetic_atom": 1.7}, {"order": "spins opposed in half of the Mn–Mn pairs at 6.10 Å and half at 6.27 Å", "energy_meV_per_magnetic_atom": 1.8}, {"order": "spins opposed in all of the Mn–Mn pairs at 6.10 Å and half at 6.27 Å", "energy_meV_per_magnetic_atom": 2.4}]}, "structure": {"cell": {"a": 6.109, "b": 10.946, "c": 6.1, "beta": 107.06}, "sites": [["Mn", "2a", 0, 0, 0], ["Sc", "2a", 0, 0.6742, 0], ["Cl", "4c", 0.225, 0.8346, 0.2424], ["Cl", "4c", 0.2385, 0.006, 0.773], ["Cl", "4c", 0.2518, 0.651, 0.7536]], "relaxed_in": "r²SCAN+U+rVV10 (U = 1.7 eV on Mn)", "starting_structure": "a calculated one from the Open Quantum Materials Database"}, "ground_state": {"method": "r²SCAN+U+rVV10", "program": "dft", "energy_above_hull_meV_per_atom": 19}, "notes_on_the_results": {"notes": ["By their coarse meshes of k-points, the list's energies can be several meV off.", "The magnetic order is undecided, since the lowest states are too close to rank with confidence. One of them has opposed spins and no net moment, and the values are for another.", "This is the lowest state found from six collinear starts. The list's distances and energies, per Mn, are from rougher runs with fewer k-points, on the structure relaxed from parallel spins. With the full k-points, and relaxed only where that promised a gain, the best other state lies 0.9 meV per Mn higher. The gap depends on the order: in r²SCAN+U+rVV10 and on the same k-points, another state, with opposed spins and no net moment, has a gap that is 0.13 eV wider. In the rougher runs, an opposed order at +1.7 meV per Mn has a gap in r²SCAN+U+rVV10 that is 0.21 eV wider than parallel spins'. The list leaves out further states, from +1.8 up.", "The electrons with a U may settle in several states, and this is the lowest that a search found in this cell."]}}